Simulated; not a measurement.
{"material": "amorphous Pr₂Zr₂O₇ on 4H-SiC", "family": "amorphous insulators on GaN and silicon carbide", "design": {"channel": "4H-SiC", "host": "Zr", "guest": "Pr", "share": 0.5, "nitrogen": 0}, "what": "one periodic stack of amorphous Pr₂Zr₂O₇ and 4H-SiC(0001), with two interfaces", "formula": "Pr16Zr16C120H24O68Si120", "method": "Quenched from the melt with the learned potential PET-MAD, and partly relaxed in r²SCAN (our DFT code) with the channel's inner planes held. The barriers use this stack's line-up, HSE06 edges for the channel, and dielectric-dependent PBE0 edges for the vibrating glass. The channel is two mirrored halves, whose backs are capped with hydrogen and face each other across a gap.", "check_against_measurements": {"summary": "Barriers for holes were compared with 18 photoemission values from three groups, mostly of simple oxides on GaN. A change of insulator within one group's values was 0.63 eV off, against 1.03 eV for predicting no change, but among the metal oxides alone it was hardly better than predicting no change. Barriers for electrons failed the same check (1.6 eV off, no better than no change), and oxynitrides, the interface's own dipole and the other properties are unchecked.", "properties": {"barrier for holes": {"bar": "missed, with an error in a change of 0.63 eV, where 0.5 was allowed and predicting no change gives 1.03", "least_change_taken_as_resolved": "0.65 eV"}}, "failed": {"barrier for electrons": "an error in a change of 1.63 eV, against a bar of 0.50 and 1.60 for predicting no change"}}, "known_limit": "Against 12 measured cases on GaN and SiC, ten of this method's conduction edges were within about 0.8 eV, as often high as low. MgO's was about 3 eV too low, and that of an oxide of Al and Ti 1.5 eV too high. So a change in the barrier for electrons between insulators was no better than predicting none. Where our DFT code holds a lanthanide's 4f shell in the core, it uses pslibrary's PAW files with an added f projector. That projector was set by agreement with VASP, so a repeat in VASP isn't wholly independent.", "caveats": ["The learned potential treated Pr as La. DFT has Pr with its 4f shell in the core, so the edges leave out any 4f levels.", "By our own rule, a cell is partly crystallised if its cations' strongest Bragg peak is over half a perfect crystal's. Glassy ones have 0.15 to 0.4 of it, and some lie between.", "The hybrid's gaps of these glasses can miss those of real films by about 2 eV either way. Silica's is 9.9 eV against a measured 8.9 (Afanas'ev and Stesmans, 2000), and MgO's barriers on GaN are 2.3 eV for holes and 0.1 for electrons, against a measured 1.2 and 2.8 (Supardan and colleagues, 2019)."], "quench_ps": 13.8, "partly_crystallised": false, "strongest_bragg_peak_of_the_cations": 0.346, "barriers_ev": {"electrons": 0.317, "holes": 2.103}, "r2scan_gap_at_one_k_point_ev": 1.293, "largest_force_left_ev_angstrom": 0.061, "structure_from_learned_potential": {"lattice_angstrom": [[9.228, 5.328, 0.0], [-9.228, 5.328, 0.0], [0.0, 0.0, 44.706]], "sites_fractional": [["Si", 0.0059, 0.5011, 0.6119], ["Si", 0.1624, 0.8315, 0.6129], ["Si", 0.9965, 0.0009, 0.6149], ["Si", 0.1692, 0.3337, 0.6145], ["Si", 0.3359, 0.6681, 0.6134], ["Si", 0.3344, 0.1669, 0.6144], ["Si", 0.5009, 0.4951, 0.6128], ["Si", 0.6638, 0.8285, 0.6134], ["Si", 0.5043, 0.0012, 0.6147], ["Si", 0.6688, 0.3356, 0.6139], ["Si", 0.8331, 0.6693, 0.6069], ["Si", 0.8382, 0.1734, 0.6139], ["C", 0.1688, 0.6682, 0.5985], ["C", 0.3339, 0.9987, 0.6002], ["C", 0.1661, 0.1659, 0.6001], ["C", 0.3347, 0.4993, 0.5995], ["C", 0.5013, 0.8342, 0.599], ["C", 0.5013, 0.3307, 0.5987], ["C", 0.6641, 0.6645, 0.5977], ["C", 0.8309, 0.0006, 0.6001], ["C", 0.6694, 0.1692, 0.5998], ["C", 0.8368, 0.501, 0.5986], ["C", 0.0004, 0.8381, 0.5981], ["C", 0.0042, 0.3347, 0.5987], ["Si", 0.1675, 0.6671, 0.5566], ["Si", 0.3338, 0.9999, 0.5575], ["Si", 0.1665, 0.1667, 0.5575], ["Si", 0.3331, 0.4995, 0.5572], ["Si", 0.5002, 0.8338, 0.557], ["Si", 0.4998, 0.3322, 0.5569], ["Si", 0.6658, 0.6664, 0.5559], ["Si", 0.8328, 0.0004, 0.5574], ["Si", 0.6668, 0.1668, 0.5573], ["Si", 0.8337, 0.4999, 0.5562], ["Si", 0.0003, 0.8348, 0.5561], ["Si", 0.0009, 0.3333, 0.5567], ["C", 0.1667, 0.5, 0.5427], ["C", 0.3333, 0.8333, 0.5427], ["C", 0.1667, 1.0, 0.5427], ["C", 0.3333, 0.3333, 0.5427], ["C", 0.5, 0.6667, 0.5427], ["C", 0.5, 0.1667, 0.5427], ["C", 0.6667, 0.5, 0.5427], ["C", 0.8333, 0.8333, 0.5427], ["C", 0.6667, 1.0, 0.5427], ["C", 0.8333, 0.3333, 0.5427], ["C", 0.0, 0.6667, 0.5427], ["C", 0.0, 0.1667, 0.5427], ["Si", 0.1667, 0.5, 0.5003], ["Si", 0.3333, 0.8333, 0.5003], ["Si", 0.1667, 1.0, 0.5003], ["Si", 0.3333, 0.3333, 0.5003], ["Si", 0.5, 0.6667, 0.5003], ["Si", 0.5, 0.1667, 0.5003], ["Si", 0.6667, 0.5, 0.5003], ["Si", 0.8333, 0.8333, 0.5003], ["Si", 0.6667, 1.0, 0.5003], ["Si", 0.8333, 0.3333, 0.5003], ["Si", 0.0, 0.6667, 0.5003], ["Si", 0.0, 0.1667, 0.5003], ["C", 0.1667, 0.6667, 0.4862], ["C", 0.3333, 0.0, 0.4862], ["C", 0.1667, 0.1667, 0.4862], ["C", 0.3333, 0.5, 0.4862], ["C", 0.5, 0.8333, 0.4862], ["C", 0.5, 0.3333, 0.4862], ["C", 0.6667, 0.6667, 0.4862], ["C", 0.8333, 0.0, 0.4862], ["C", 0.6667, 0.1667, 0.4862], ["C", 0.8333, 0.5, 0.4862], ["C", 0.0, 0.8333, 0.4862], ["C", 0.0, 0.3333, 0.4862], ["Si", 0.1667, 0.6667, 0.444], ["Si", 0.3333, 0.0, 0.444], ["Si", 0.1667, 0.1667, 0.444], ["Si", 0.3333, 0.5, 0.444], ["Si", 0.5, 0.8333, 0.444], ["Si", 0.5, 0.3333, 0.444], ["Si", 0.6667, 0.6667, 0.444], ["Si", 0.8333, 0.0, 0.444], ["Si", 0.6667, 0.1667, 0.444], ["Si", 0.8333, 0.5, 0.444], ["Si", 0.0, 0.8333, 0.444], ["Si", 0.0, 0.3333, 0.444], ["C", 1.0, 0.5, 0.4301], ["C", 0.1667, 0.8333, 0.4301], ["C", 0.0, 0.0, 0.4301], ["C", 0.1667, 0.3333, 0.4301], ["C", 0.3333, 0.6667, 0.4301], ["C", 0.3333, 0.1667, 0.4301], ["C", 0.5, 0.5, 0.4301], ["C", 0.6667, 0.8333, 0.4301], ["C", 0.5, 1.0, 0.4301], ["C", 0.6667, 0.3333, 0.4301], ["C", 0.8333, 0.6667, 0.4301], ["C", 0.8333, 0.1667, 0.4301], ["Si", 1.0, 0.5, 0.3877], ["Si", 0.1667, 0.8333, 0.3877], ["Si", 0.0, 0.0, 0.3877], ["Si", 0.1667, 0.3333, 0.3877], ["Si", 0.3333, 0.6667, 0.3877], ["Si", 0.3333, 0.1667, 0.3877], ["Si", 0.5, 0.5, 0.3877], ["Si", 0.6667, 0.8333, 0.3877], ["Si", 0.5, 1.0, 0.3877], ["Si", 0.6667, 0.3333, 0.3877], ["Si", 0.8333, 0.6667, 0.3877], ["Si", 0.8333, 0.1667, 0.3877], ["C", 0.1667, 0.6667, 0.3736], ["C", 0.3333, 0.0, 0.3736], ["C", 0.1667, 0.1667, 0.3736], ["C", 0.3333, 0.5, 0.3736], ["C", 0.5, 0.8333, 0.3736], ["C", 0.5, 0.3333, 0.3736], ["C", 0.6667, 0.6667, 0.3736], ["C", 0.8333, 0.0, 0.3736], ["C", 0.6667, 0.1667, 0.3736], ["C", 0.8333, 0.5, 0.3736], ["C", 0.0, 0.8333, 0.3736], ["C", 0.0, 0.3333, 0.3736], ["H", 0.1667, 0.6667, 0.3497], ["H", 0.3333, 0.0, 0.3497], ["H", 0.1667, 0.1667, 0.3497], ["H", 0.3333, 0.5, 0.3497], ["H", 0.5, 0.8333, 0.3497], ["H", 0.5, 0.3333, 0.3497], ["H", 0.6667, 0.6667, 0.3497], ["H", 0.8333, 0.0, 0.3497], ["H", 0.6667, 0.1667, 0.3497], ["H", 0.8333, 0.5, 0.3497], ["H", 0.0, 0.8333, 0.3497], ["H", 0.0, 0.3333, 0.3497], ["Si", 0.9984, 0.5026, 0.001], ["Si", 0.163, 0.8348, 0.9994], ["Si", 0.9978, 0.0011, 0.0011], ["Si", 0.1628, 0.3351, 0.9997], ["Si", 0.3297, 0.6659, 0.9984], ["Si", 0.3283, 0.1658, 0.9997], ["Si", 0.4949, 0.4992, 0.9993], ["Si", 0.6619, 0.8342, 0.9996], ["Si", 0.4963, 0.9986, 0.9996], ["Si", 0.664, 0.3333, 0.0], ["Si", 0.8319, 0.6714, 0.0002], ["Si", 0.832, 0.1665, 0.9998], ["C", 0.1658, 0.6697, 0.0135], ["C", 0.3308, 0.001, 0.0136], ["C", 0.1645, 0.1684, 0.0137], ["C", 0.3298, 0.4999, 0.0137], ["C", 0.4962, 0.8329, 0.0136], ["C", 0.4961, 0.3324, 0.0134], ["C", 0.6619, 0.6669, 0.0134], ["C", 0.8305, 0.9996, 0.0139], ["C", 0.665, 0.1664, 0.0133], ["C", 0.8297, 0.5015, 0.0138], ["C", 0.9989, 0.8359, 0.0145], ["C", 0.997, 0.3333, 0.0142], ["Si", 0.167, 0.6676, 0.056], ["Si", 0.333, 0.0001, 0.0561], ["Si", 0.1667, 0.1671, 0.0563], ["Si", 0.3328, 0.5002, 0.056], ["Si", 0.4992, 0.833, 0.056], ["Si", 0.4992, 0.3331, 0.0561], ["Si", 0.6654, 0.6666, 0.056], ["Si", 0.8327, 0.9998, 0.0564], ["Si", 0.6665, 0.1666, 0.0561], ["Si", 0.8325, 0.5002, 0.0562], ["Si", 1.0, 0.8337, 0.0565], ["Si", 0.9996, 0.3332, 0.0564], ["C", 0.1667, 0.5, 0.0703], ["C", 0.3333, 0.8333, 0.0703], ["C", 0.1667, 1.0, 0.0703], ["C", 0.3333, 0.3333, 0.0703], ["C", 0.5, 0.6667, 0.0703], ["C", 0.5, 0.1667, 0.0703], ["C", 0.6667, 0.5, 0.0703], ["C", 0.8333, 0.8333, 0.0703], ["C", 0.6667, 1.0, 0.0703], ["C", 0.8333, 0.3333, 0.0703], ["C", 0.0, 0.6667, 0.0703], ["C", 0.0, 0.1667, 0.0703], ["Si", 0.1667, 0.5, 0.1126], ["Si", 0.3333, 0.8333, 0.1126], ["Si", 0.1667, 1.0, 0.1126], ["Si", 0.3333, 0.3333, 0.1126], ["Si", 0.5, 0.6667, 0.1126], ["Si", 0.5, 0.1667, 0.1126], ["Si", 0.6667, 0.5, 0.1126], ["Si", 0.8333, 0.8333, 0.1126], ["Si", 0.6667, 1.0, 0.1126], ["Si", 0.8333, 0.3333, 0.1126], ["Si", 0.0, 0.6667, 0.1126], ["Si", 0.0, 0.1667, 0.1126], ["C", 0.1667, 0.6667, 0.1267], ["C", 0.3333, 0.0, 0.1267], ["C", 0.1667, 0.1667, 0.1267], ["C", 0.3333, 0.5, 0.1267], ["C", 0.5, 0.8333, 0.1267], ["C", 0.5, 0.3333, 0.1267], ["C", 0.6667, 0.6667, 0.1267], ["C", 0.8333, 0.0, 0.1267], ["C", 0.6667, 0.1667, 0.1267], ["C", 0.8333, 0.5, 0.1267], ["C", 0.0, 0.8333, 0.1267], ["C", 0.0, 0.3333, 0.1267], ["Si", 0.1667, 0.6667, 0.169], ["Si", 0.3333, 0.0, 0.169], ["Si", 0.1667, 0.1667, 0.169], ["Si", 0.3333, 0.5, 0.169], ["Si", 0.5, 0.8333, 0.169], ["Si", 0.5, 0.3333, 0.169], ["Si", 0.6667, 0.6667, 0.169], ["Si", 0.8333, 0.0, 0.169], ["Si", 0.6667, 0.1667, 0.169], ["Si", 0.8333, 0.5, 0.169], ["Si", 0.0, 0.8333, 0.169], ["Si", 0.0, 0.3333, 0.169], ["C", 1.0, 0.5, 0.1829], ["C", 0.1667, 0.8333, 0.1829], ["C", 0.0, 0.0, 0.1829], ["C", 0.1667, 0.3333, 0.1829], ["C", 0.3333, 0.6667, 0.1829], ["C", 0.3333, 0.1667, 0.1829], ["C", 0.5, 0.5, 0.1829], ["C", 0.6667, 0.8333, 0.1829], ["C", 0.5, 1.0, 0.1829], ["C", 0.6667, 0.3333, 0.1829], ["C", 0.8333, 0.6667, 0.1829], ["C", 0.8333, 0.1667, 0.1829], ["Si", 1.0, 0.5, 0.2253], ["Si", 0.1667, 0.8333, 0.2253], ["Si", 0.0, 0.0, 0.2253], ["Si", 0.1667, 0.3333, 0.2253], ["Si", 0.3333, 0.6667, 0.2253], ["Si", 0.3333, 0.1667, 0.2253], ["Si", 0.5, 0.5, 0.2253], ["Si", 0.6667, 0.8333, 0.2253], ["Si", 0.5, 1.0, 0.2253], ["Si", 0.6667, 0.3333, 0.2253], ["Si", 0.8333, 0.6667, 0.2253], ["Si", 0.8333, 0.1667, 0.2253], ["C", 0.1667, 0.6667, 0.2394], ["C", 0.3333, 0.0, 0.2394], ["C", 0.1667, 0.1667, 0.2394], ["C", 0.3333, 0.5, 0.2394], ["C", 0.5, 0.8333, 0.2394], ["C", 0.5, 0.3333, 0.2394], ["C", 0.6667, 0.6667, 0.2394], ["C", 0.8333, 0.0, 0.2394], ["C", 0.6667, 0.1667, 0.2394], ["C", 0.8333, 0.5, 0.2394], ["C", 0.0, 0.8333, 0.2394], ["C", 0.0, 0.3333, 0.2394], ["H", 0.1667, 0.6667, 0.2633], ["H", 0.3333, 0.0, 0.2633], ["H", 0.1667, 0.1667, 0.2633], ["H", 0.3333, 0.5, 0.2633], ["H", 0.5, 0.8333, 0.2633], ["H", 0.5, 0.3333, 0.2633], ["H", 0.6667, 0.6667, 0.2633], ["H", 0.8333, 0.0, 0.2633], ["H", 0.6667, 0.1667, 0.2633], ["H", 0.8333, 0.5, 0.2633], ["H", 0.0, 0.8333, 0.2633], ["H", 0.0, 0.3333, 0.2633], ["O", 0.8894, 0.15, 0.9063], ["O", 0.599, 0.9064, 0.7949], ["Pr", 0.3486, 0.3881, 0.7636], ["O", 0.3171, 0.9662, 0.8269], ["Zr", 0.1443, 0.982, 0.9333], ["O", 0.9102, 0.246, 0.8458], ["O", 0.8348, 0.6854, 0.9644], ["O", 0.4967, 0.2324, 0.8553], ["O", 0.6068, 0.2646, 0.7493], ["O", 0.6846, 0.357, 0.6499], ["O", 0.6215, 0.0741, 0.8408], ["O", 0.7559, 0.3927, 0.8211], ["O", 0.8564, 0.928, 0.7866], ["O", 0.4245, 0.5373, 0.9021], ["Pr", 0.1605, 0.1091, 0.6896], ["O", 0.7255, 0.0692, 0.7376], ["O", 0.1816, 0.4575, 0.7753], ["O", 0.5693, 0.6959, 0.7549], ["Pr", 0.7528, 0.9949, 0.682], ["O", 0.3334, 0.0522, 0.704], ["Pr", 0.4477, 0.5843, 0.6857], ["O", 0.3364, 0.1734, 0.6506], ["O", 0.9572, 0.8905, 0.9089], ["Zr", 0.9374, 0.0832, 0.7519], ["O", 0.985, 0.9953, 0.6512], ["O", 0.1571, 0.8503, 0.9628], ["Pr", 0.8754, 0.6025, 0.6713], ["O", 0.0007, 0.2165, 0.712], ["O", 0.1353, 0.399, 0.9056], ["O", 0.4831, 0.3238, 0.9145], ["Zr", 0.8307, 0.9773, 0.9343], ["Pr", 0.3439, 0.7549, 0.8206], ["O", 0.4924, 0.0022, 0.9628], ["O", 0.1577, 0.3349, 0.9626], ["O", 0.1971, 0.546, 0.7033], ["O", 0.0823, 0.5732, 0.823], ["Pr", 0.4515, 0.4271, 0.8554], ["O", 0.866, 0.3842, 0.7058], ["O", 1.0, 0.0069, 0.9635], ["O", 0.8873, 0.9309, 0.7201], ["Pr", 0.1286, 0.6359, 0.7459], ["Zr", 0.7805, 0.0425, 0.8245], ["O", 0.5114, 0.4909, 0.6486], ["Zr", 0.0601, 0.2212, 0.8765], ["Zr", 0.6417, 0.7261, 0.7998], ["O", 0.697, 0.8393, 0.9031], ["Pr", 0.5309, 0.1917, 0.8029], ["O", 0.1344, 0.8153, 0.6487], ["O", 0.9621, 0.031, 0.8489], ["O", 0.333, 0.663, 0.9622], ["O", 0.725, 0.6005, 0.7896], ["Zr", 0.0562, 0.3812, 0.8114], ["O", 0.186, 0.1789, 0.9054], ["Pr", 0.7043, 0.5371, 0.9286], ["O", 0.8534, 0.4201, 0.9129], ["O", 0.8566, 0.1933, 0.6505], ["O", 0.6575, 0.8069, 0.6495], ["Zr", 0.5021, 0.1608, 0.9355], ["O", 0.3857, 0.8135, 0.8701], ["O", 0.5146, 0.0023, 0.6512], ["O", 0.1359, 0.1409, 0.7642], ["O", 0.5885, 0.1109, 0.9013], ["O", 0.1652, 0.3365, 0.6518], ["O", 0.8859, 0.2038, 0.786], ["O", 0.4498, 0.5901, 0.816], ["O", 0.9141, 0.4755, 0.7698], ["Pr", 0.3129, 0.8487, 0.6822], ["O", 0.0301, 0.7668, 0.7793], ["O", 0.3574, 0.3465, 0.711], ["O", 0.8411, 0.1627, 0.9624], ["O", 0.0065, 0.4986, 0.6486], ["O", 0.3863, 0.2823, 0.8035], ["Zr", 0.5441, 0.8706, 0.7491], ["O", 0.9455, 0.7665, 0.8378], ["Zr", 0.7976, 0.2924, 0.7457], ["Zr", 0.4224, 0.0185, 0.8694], ["O", 0.0205, 0.7177, 0.7118], ["O", 0.6866, 0.5572, 0.7036], ["O", 0.3171, 0.1588, 0.9615], ["O", 0.3115, 0.001, 0.9086], ["Zr", 0.8266, 0.8043, 0.8704], ["O", 0.6526, 0.3246, 0.963], ["O", 0.6646, 0.8484, 0.9625], ["O", 0.0004, 0.4987, 0.965], ["O", 0.3383, 0.6719, 0.6494], ["Zr", 0.3196, 0.3725, 0.9302], ["O", 0.7083, 0.5873, 0.8743], ["O", 0.4862, 0.4892, 0.9624], ["O", 0.6958, 0.8313, 0.8407], ["Pr", 0.5289, 0.2836, 0.6918], ["Zr", 0.0392, 0.3776, 0.6816], ["Pr", 0.1039, 0.9798, 0.8085], ["O", 0.3508, 0.8207, 0.7634], ["Pr", 0.7506, 0.3118, 0.8693], ["O", 0.1863, 0.3459, 0.8404], ["Zr", 0.972, 0.3523, 0.9348], ["Pr", 0.8286, 0.7091, 0.7413], ["O", 0.5139, 0.8293, 0.705], ["Zr", 0.9012, 0.5973, 0.8091], ["Pr", 0.4541, 0.763, 0.9202]]}, "structure_after_r2scan": {"lattice_angstrom": [[9.228, 5.328, 0.0], [-9.228, 5.328, 0.0], [0.0, 0.0, 44.706]], "sites_fractional": [["Si", 0.0078, 0.5005, 0.6121], ["Si", 0.1639, 0.8303, 0.6133], ["Si", 0.9966, 0.0015, 0.6156], ["Si", 0.1697, 0.3334, 0.6148], ["Si", 0.3368, 0.668, 0.6138], ["Si", 0.3349, 0.1668, 0.6148], ["Si", 0.5003, 0.4932, 0.6134], ["Si", 0.6647, 0.8292, 0.6138], ["Si", 0.5037, 0.0011, 0.6152], ["Si", 0.6686, 0.3354, 0.6141], ["Si", 0.8331, 0.6683, 0.6024], ["Si", 0.8373, 0.1718, 0.6146], ["C", 0.1695, 0.6677, 0.5987], ["C", 0.3334, 0.9985, 0.6005], ["C", 0.1663, 0.1654, 0.6006], ["C", 0.3353, 0.4993, 0.5999], ["C", 0.5021, 0.8343, 0.5993], ["C", 0.5013, 0.3303, 0.5988], ["C", 0.6642, 0.6638, 0.5981], ["C", 0.8316, 0.0003, 0.6004], ["C", 0.6695, 0.1692, 0.6002], ["C", 0.8378, 0.5017, 0.5989], ["C", 0.0003, 0.837, 0.5989], ["C", 0.0037, 0.3335, 0.599], ["Si", 0.1682, 0.667, 0.5568], ["Si", 0.334, 0.9997, 0.5577], ["Si", 0.1664, 0.1668, 0.5578], ["Si", 0.3331, 0.4991, 0.5574], ["Si", 0.5004, 0.8342, 0.5573], ["Si", 0.4993, 0.3316, 0.557], ["Si", 0.6649, 0.6661, 0.5555], ["Si", 0.8328, 0.0008, 0.5576], ["Si", 0.6664, 0.1663, 0.5576], ["Si", 0.8339, 0.4993, 0.5556], ["Si", 0.001, 0.8354, 0.5558], ["Si", 0.0013, 0.3331, 0.557], ["C", 0.1667, 0.5, 0.5427], ["C", 0.3333, 0.8333, 0.5427], ["C", 0.1667, 1.0, 0.5427], ["C", 0.3333, 0.3333, 0.5427], ["C", 0.5, 0.6667, 0.5427], ["C", 0.5, 0.1667, 0.5427], ["C", 0.6667, 0.5, 0.5427], ["C", 0.8333, 0.8333, 0.5427], ["C", 0.6667, 1.0, 0.5427], ["C", 0.8333, 0.3333, 0.5427], ["C", 0.0, 0.6667, 0.5427], ["C", 0.0, 0.1667, 0.5427], ["Si", 0.1667, 0.5, 0.5003], ["Si", 0.3333, 0.8333, 0.5003], ["Si", 0.1667, 1.0, 0.5003], ["Si", 0.3333, 0.3333, 0.5003], ["Si", 0.5, 0.6667, 0.5003], ["Si", 0.5, 0.1667, 0.5003], ["Si", 0.6667, 0.5, 0.5003], ["Si", 0.8333, 0.8333, 0.5003], ["Si", 0.6667, 1.0, 0.5003], ["Si", 0.8333, 0.3333, 0.5003], ["Si", 0.0, 0.6667, 0.5003], ["Si", 0.0, 0.1667, 0.5003], ["C", 0.1667, 0.6667, 0.4862], ["C", 0.3333, 0.0, 0.4862], ["C", 0.1667, 0.1667, 0.4862], ["C", 0.3333, 0.5, 0.4862], ["C", 0.5, 0.8333, 0.4862], ["C", 0.5, 0.3333, 0.4862], ["C", 0.6667, 0.6667, 0.4862], ["C", 0.8333, 0.0, 0.4862], ["C", 0.6667, 0.1667, 0.4862], ["C", 0.8333, 0.5, 0.4862], ["C", 0.0, 0.8333, 0.4862], ["C", 0.0, 0.3333, 0.4862], ["Si", 0.1667, 0.6667, 0.444], ["Si", 0.3333, 0.0, 0.444], ["Si", 0.1667, 0.1667, 0.444], ["Si", 0.3333, 0.5, 0.444], ["Si", 0.5, 0.8333, 0.444], ["Si", 0.5, 0.3333, 0.444], ["Si", 0.6667, 0.6667, 0.444], ["Si", 0.8333, 0.0, 0.444], ["Si", 0.6667, 0.1667, 0.444], ["Si", 0.8333, 0.5, 0.444], ["Si", 0.0, 0.8333, 0.444], ["Si", 0.0, 0.3333, 0.444], ["C", 1.0, 0.5, 0.4301], ["C", 0.1667, 0.8333, 0.4301], ["C", 0.0, 0.0, 0.4301], ["C", 0.1667, 0.3333, 0.4301], ["C", 0.3333, 0.6667, 0.4301], ["C", 0.3333, 0.1667, 0.4301], ["C", 0.5, 0.5, 0.4301], ["C", 0.6667, 0.8333, 0.4301], ["C", 0.5, 1.0, 0.4301], ["C", 0.6667, 0.3333, 0.4301], ["C", 0.8333, 0.6667, 0.4301], ["C", 0.8333, 0.1667, 0.4301], ["Si", 1.0, 0.5, 0.3877], ["Si", 0.1667, 0.8333, 0.3877], ["Si", 0.0, 0.0, 0.3877], ["Si", 0.1667, 0.3333, 0.3877], ["Si", 0.3333, 0.6667, 0.3877], ["Si", 0.3333, 0.1667, 0.3877], ["Si", 0.5, 0.5, 0.3877], ["Si", 0.6667, 0.8333, 0.3877], ["Si", 0.5, 1.0, 0.3877], ["Si", 0.6667, 0.3333, 0.3877], ["Si", 0.8333, 0.6667, 0.3877], ["Si", 0.8333, 0.1667, 0.3877], ["C", 0.1667, 0.6667, 0.3736], ["C", 0.3333, 0.0, 0.3736], ["C", 0.1667, 0.1667, 0.3736], ["C", 0.3333, 0.5, 0.3736], ["C", 0.5, 0.8333, 0.3736], ["C", 0.5, 0.3333, 0.3736], ["C", 0.6667, 0.6667, 0.3736], ["C", 0.8333, 0.0, 0.3736], ["C", 0.6667, 0.1667, 0.3736], ["C", 0.8333, 0.5, 0.3736], ["C", 0.0, 0.8333, 0.3736], ["C", 0.0, 0.3333, 0.3736], ["H", 0.1667, 0.6667, 0.3497], ["H", 0.3333, 0.0, 0.3497], ["H", 0.1667, 0.1667, 0.3497], ["H", 0.3333, 0.5, 0.3497], ["H", 0.5, 0.8333, 0.3497], ["H", 0.5, 0.3333, 0.3497], ["H", 0.6667, 0.6667, 0.3497], ["H", 0.8333, 0.0, 0.3497], ["H", 0.6667, 0.1667, 0.3497], ["H", 0.8333, 0.5, 0.3497], ["H", 0.0, 0.8333, 0.3497], ["H", 0.0, 0.3333, 0.3497], ["Si", 0.9998, 0.5014, 0.0007], ["Si", 0.1642, 0.8334, 0.9997], ["Si", 0.9992, 0.9999, 0.001], ["Si", 0.1652, 0.3342, 0.9999], ["Si", 0.3319, 0.6652, 0.998], ["Si", 0.3302, 0.1647, 0.9998], ["Si", 0.4974, 0.4987, 0.9991], ["Si", 0.6634, 0.834, 0.9994], ["Si", 0.4973, 0.9977, 1.0], ["Si", 0.6652, 0.3318, 0.0], ["Si", 0.8327, 0.6702, 0.9998], ["Si", 0.8339, 0.1659, 0.9998], ["C", 0.167, 0.6683, 0.0134], ["C", 0.3318, 0.9999, 0.0138], ["C", 0.1659, 0.1672, 0.0137], ["C", 0.332, 0.4994, 0.0135], ["C", 0.4976, 0.8322, 0.0135], ["C", 0.4978, 0.3317, 0.0134], ["C", 0.6633, 0.6668, 0.0132], ["C", 0.832, 0.999, 0.0138], ["C", 0.6665, 0.1654, 0.0134], ["C", 0.8312, 0.5005, 0.0136], ["C", 0.9995, 0.8344, 0.0145], ["C", 0.9988, 0.3327, 0.0142], ["Si", 0.1672, 0.6673, 0.0558], ["Si", 0.333, 0.9999, 0.0561], ["Si", 0.1668, 0.1669, 0.0562], ["Si", 0.3332, 0.5001, 0.0558], ["Si", 0.4993, 0.8327, 0.0559], ["Si", 0.4993, 0.3329, 0.056], ["Si", 0.6655, 0.6666, 0.0558], ["Si", 0.8328, 0.9996, 0.0562], ["Si", 0.6669, 0.1664, 0.056], ["Si", 0.8327, 0.5, 0.056], ["Si", 0.9999, 0.8334, 0.0564], ["Si", 0.9998, 0.333, 0.0563], ["C", 0.1667, 0.5, 0.0703], ["C", 0.3333, 0.8333, 0.0703], ["C", 0.1667, 1.0, 0.0703], ["C", 0.3333, 0.3333, 0.0703], ["C", 0.5, 0.6667, 0.0703], ["C", 0.5, 0.1667, 0.0703], ["C", 0.6667, 0.5, 0.0703], ["C", 0.8333, 0.8333, 0.0703], ["C", 0.6667, 1.0, 0.0703], ["C", 0.8333, 0.3333, 0.0703], ["C", 0.0, 0.6667, 0.0703], ["C", 0.0, 0.1667, 0.0703], ["Si", 0.1667, 0.5, 0.1126], ["Si", 0.3333, 0.8333, 0.1126], ["Si", 0.1667, 1.0, 0.1126], ["Si", 0.3333, 0.3333, 0.1126], ["Si", 0.5, 0.6667, 0.1126], ["Si", 0.5, 0.1667, 0.1126], ["Si", 0.6667, 0.5, 0.1126], ["Si", 0.8333, 0.8333, 0.1126], ["Si", 0.6667, 1.0, 0.1126], ["Si", 0.8333, 0.3333, 0.1126], ["Si", 0.0, 0.6667, 0.1126], ["Si", 0.0, 0.1667, 0.1126], ["C", 0.1667, 0.6667, 0.1267], ["C", 0.3333, 0.0, 0.1267], ["C", 0.1667, 0.1667, 0.1267], ["C", 0.3333, 0.5, 0.1267], ["C", 0.5, 0.8333, 0.1267], ["C", 0.5, 0.3333, 0.1267], ["C", 0.6667, 0.6667, 0.1267], ["C", 0.8333, 0.0, 0.1267], ["C", 0.6667, 0.1667, 0.1267], ["C", 0.8333, 0.5, 0.1267], ["C", 0.0, 0.8333, 0.1267], ["C", 0.0, 0.3333, 0.1267], ["Si", 0.1667, 0.6667, 0.169], ["Si", 0.3333, 0.0, 0.169], ["Si", 0.1667, 0.1667, 0.169], ["Si", 0.3333, 0.5, 0.169], ["Si", 0.5, 0.8333, 0.169], ["Si", 0.5, 0.3333, 0.169], ["Si", 0.6667, 0.6667, 0.169], ["Si", 0.8333, 0.0, 0.169], ["Si", 0.6667, 0.1667, 0.169], ["Si", 0.8333, 0.5, 0.169], ["Si", 0.0, 0.8333, 0.169], ["Si", 0.0, 0.3333, 0.169], ["C", 1.0, 0.5, 0.1829], ["C", 0.1667, 0.8333, 0.1829], ["C", 0.0, 0.0, 0.1829], ["C", 0.1667, 0.3333, 0.1829], ["C", 0.3333, 0.6667, 0.1829], ["C", 0.3333, 0.1667, 0.1829], ["C", 0.5, 0.5, 0.1829], ["C", 0.6667, 0.8333, 0.1829], ["C", 0.5, 1.0, 0.1829], ["C", 0.6667, 0.3333, 0.1829], ["C", 0.8333, 0.6667, 0.1829], ["C", 0.8333, 0.1667, 0.1829], ["Si", 1.0, 0.5, 0.2253], ["Si", 0.1667, 0.8333, 0.2253], ["Si", 0.0, 0.0, 0.2253], ["Si", 0.1667, 0.3333, 0.2253], ["Si", 0.3333, 0.6667, 0.2253], ["Si", 0.3333, 0.1667, 0.2253], ["Si", 0.5, 0.5, 0.2253], ["Si", 0.6667, 0.8333, 0.2253], ["Si", 0.5, 1.0, 0.2253], ["Si", 0.6667, 0.3333, 0.2253], ["Si", 0.8333, 0.6667, 0.2253], ["Si", 0.8333, 0.1667, 0.2253], ["C", 0.1667, 0.6667, 0.2394], ["C", 0.3333, 0.0, 0.2394], ["C", 0.1667, 0.1667, 0.2394], ["C", 0.3333, 0.5, 0.2394], ["C", 0.5, 0.8333, 0.2394], ["C", 0.5, 0.3333, 0.2394], ["C", 0.6667, 0.6667, 0.2394], ["C", 0.8333, 0.0, 0.2394], ["C", 0.6667, 0.1667, 0.2394], ["C", 0.8333, 0.5, 0.2394], ["C", 0.0, 0.8333, 0.2394], ["C", 0.0, 0.3333, 0.2394], ["H", 0.1667, 0.6667, 0.2633], ["H", 0.3333, 0.0, 0.2633], ["H", 0.1667, 0.1667, 0.2633], ["H", 0.3333, 0.5, 0.2633], ["H", 0.5, 0.8333, 0.2633], ["H", 0.5, 0.3333, 0.2633], ["H", 0.6667, 0.6667, 0.2633], ["H", 0.8333, 0.0, 0.2633], ["H", 0.6667, 0.1667, 0.2633], ["H", 0.8333, 0.5, 0.2633], ["H", 0.0, 0.8333, 0.2633], ["H", 0.0, 0.3333, 0.2633], ["O", 0.8968, 0.1508, 0.9059], ["O", 0.6116, 0.8968, 0.7943], ["Pr", 0.3559, 0.3738, 0.7642], ["O", 0.3285, 0.957, 0.8265], ["Zr", 0.1484, 0.9793, 0.9338], ["O", 0.9199, 0.2417, 0.8454], ["O", 0.8353, 0.6838, 0.964], ["O", 0.508, 0.2251, 0.8562], ["O", 0.6159, 0.2586, 0.7515], ["O", 0.6918, 0.3638, 0.6497], ["O", 0.6304, 0.0618, 0.8406], ["O", 0.7666, 0.3928, 0.8234], ["O", 0.8701, 0.9129, 0.7841], ["O", 0.4312, 0.5331, 0.902], ["Pr", 0.1673, 0.1143, 0.6901], ["O", 0.7305, 0.0596, 0.7374], ["O", 0.1978, 0.4514, 0.7761], ["O", 0.5762, 0.6858, 0.7543], ["Pr", 0.7637, 0.9896, 0.6825], ["O", 0.3386, 0.0554, 0.7047], ["Pr", 0.443, 0.5837, 0.6856], ["O", 0.3392, 0.1753, 0.651], ["O", 0.9639, 0.8886, 0.9088], ["Zr", 0.9439, 0.0736, 0.7517], ["O", 0.9851, 0.9938, 0.652], ["O", 0.1596, 0.8482, 0.9631], ["Pr", 0.8853, 0.6054, 0.6714], ["O", 0.0009, 0.2124, 0.7119], ["O", 0.1432, 0.3969, 0.9059], ["O", 0.4885, 0.3204, 0.9142], ["Zr", 0.8351, 0.9756, 0.934], ["Pr", 0.3587, 0.7454, 0.8213], ["O", 0.4935, 0.0017, 0.9633], ["O", 0.162, 0.3331, 0.9627], ["O", 0.1992, 0.5405, 0.7034], ["O", 0.1016, 0.5753, 0.8222], ["Pr", 0.463, 0.4213, 0.8572], ["O", 0.867, 0.3823, 0.7059], ["O", 0.0027, 0.0053, 0.9634], ["O", 0.899, 0.9269, 0.7184], ["Pr", 0.1353, 0.6233, 0.7474], ["Zr", 0.7917, 0.0358, 0.8241], ["O", 0.5118, 0.4884, 0.6491], ["Zr", 0.0708, 0.2214, 0.876], ["Zr", 0.6553, 0.7168, 0.7988], ["O", 0.7059, 0.8391, 0.9026], ["Pr", 0.5436, 0.1875, 0.8044], ["O", 0.134, 0.8132, 0.6492], ["O", 0.9779, 0.0299, 0.8478], ["O", 0.3367, 0.6619, 0.9619], ["O", 0.7389, 0.592, 0.7882], ["Zr", 0.0633, 0.378, 0.8108], ["O", 0.1941, 0.1781, 0.9054], ["Pr", 0.7136, 0.5275, 0.9283], ["O", 0.8542, 0.4129, 0.9131], ["O", 0.8556, 0.1881, 0.6512], ["O", 0.6598, 0.804, 0.6497], ["Zr", 0.5043, 0.1555, 0.9355], ["O", 0.3927, 0.8058, 0.8714], ["O", 0.5102, 0.0024, 0.6516], ["O", 0.1447, 0.1343, 0.7617], ["O", 0.5887, 0.0962, 0.9021], ["O", 0.1666, 0.3353, 0.6521], ["O", 0.895, 0.1885, 0.7863], ["O", 0.4682, 0.5791, 0.8166], ["O", 0.9294, 0.4528, 0.7726], ["Pr", 0.3163, 0.8506, 0.6828], ["O", 0.0411, 0.7553, 0.7784], ["O", 0.363, 0.3506, 0.7108], ["O", 0.8459, 0.1626, 0.9624], ["O", 0.0067, 0.4965, 0.6488], ["O", 0.3722, 0.2472, 0.8038], ["Zr", 0.5485, 0.8591, 0.7492], ["O", 0.9586, 0.7613, 0.8379], ["Zr", 0.8033, 0.2828, 0.7453], ["Zr", 0.4239, 0.0076, 0.8698], ["O", 0.0324, 0.7088, 0.7117], ["O", 0.6981, 0.5555, 0.7037], ["O", 0.3207, 0.1575, 0.9615], ["O", 0.3132, 0.9964, 0.9082], ["Zr", 0.8393, 0.8015, 0.8701], ["O", 0.654, 0.3209, 0.963], ["O", 0.6676, 0.8501, 0.9622], ["O", 0.0021, 0.4957, 0.9647], ["O", 0.3373, 0.6712, 0.6498], ["Zr", 0.3245, 0.3698, 0.9306], ["O", 0.7147, 0.5865, 0.8751], ["O", 0.4923, 0.4883, 0.9622], ["O", 0.7107, 0.8253, 0.8395], ["Pr", 0.5327, 0.2906, 0.6904], ["Zr", 0.0379, 0.3736, 0.6816], ["Pr", 0.1224, 0.9773, 0.8067], ["O", 0.3563, 0.8034, 0.7651], ["Pr", 0.7551, 0.2911, 0.8701], ["O", 0.1974, 0.3505, 0.8413], ["Zr", 0.9792, 0.3499, 0.935], ["Pr", 0.8449, 0.709, 0.741], ["O", 0.5162, 0.8257, 0.7048], ["Zr", 0.9142, 0.5938, 0.8098], ["Pr", 0.4648, 0.7555, 0.9196]]}, "definitions": "The barrier for holes is the channel's valence edge less the insulator's, and that for electrons is the insulator's conduction edge less the channel's. By our own rule, the glass's valence edge passes over one filled level for every 20 anions, which in oxides usually puts it 0.2 to 0.7 eV under the highest, and with nitrogen can put it further. Its conduction edge passes over up to as many empty levels that are spread over fewer than ten atoms.", "run_times": ["r²SCAN and HSE06 on the channel's crystal in our DFT code (8 atoms): 8 s on 16 vCPUs (Intel Xeon).", "melt, quench and vibrations of the glass with PET-MAD, 6 runs (99 atoms): 1,091 to 2,233 s each on 4 vCPUs (AMD EPYC, Intel Xeon).", "r²SCAN relaxation of the glass in our DFT code, 6 runs (99 atoms): 152 to 2,165 s each on 16 vCPUs (AMD EPYC, Intel Xeon).", "levels of the glass in our DFT code, once with HSE06 and twice with dielectric-dependent PBE0, 6 runs (99 atoms): 219 to 411 s each on 16 vCPUs (AMD EPYC, Intel Xeon).", "melt and quench of the insulator on the channel with PET-MAD, 10 runs (268 atoms): 625 to 1,461 s each on 16 vCPUs (AMD EPYC, Intel Xeon).", "r²SCAN relaxation of the stack in our DFT code, 10 runs (364 atoms): 320 to 1,356 s each on 16 vCPUs (AMD EPYC, Intel Xeon)."]}